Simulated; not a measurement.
{"conductor": "Ir (fcc)", "boundary": "Σ11 (113)[1-10] symmetric tilt boundary", "disorientation_deg": 50.5, "guest": "W", "series": ["The resistance that guests add to the Σ11 (113)[1-10] symmetric tilt boundary of Ir (fcc)", "The resistance that W adds to conductors' grain boundaries"], "method": "Landauer transmission at zero bias between two semi-infinite perfect crystals, from plane-wave PAW DFT in our DFT code, in r²SCAN, PBEsol, LAK (the meta-GGA of Lebeda, Aschebrock and Kümmel) and PBEsol+SOC (with spin–orbit coupling), all on one structure. The junction's potential comes from a slab of 43 atoms, with about 15 Å or more of each crystal, k-points that span 38 Å or more, a Gaussian smearing of 0.1 eV and no search for lower electronic states. Each crystal's potential comes from a bulk run of its own. The plane waves fade out smoothly around 570 eV in r²SCAN, 330 eV in PBEsol, 570 eV in LAK and 330 eV in PBEsol+SOC. The conductance per area, G, is averaged over the electrons' energies at 300 K, with the atoms at rest, and is summed over 1,442 inequivalent k-points in r²SCAN, which the program refined. With G₁ and G₂ the perfect crystals' ballistic conductances, the specific resistance is 1/G − (1/G₁ + 1/G₂)/2, a formula that takes the arriving electrons' directions to be randomised. 1 fΩ m² is 10⁻¹⁵ Ω m². Those sizes and methods are of the cell with 8.16 guests per nm². The clean boundary has the same cutoffs, in its own repeat.", "structure_found_by": "The clean boundary is flat, ordered and at 0 K. 2,755 trials on interatomic potentials, ranked by the learned potential PET-MAD, proposed its forms. r²SCAN relaxed the best in a periodic bicrystal, whose boundaries are about 13 Å apart, and this is the lowest that ended soundly, or the simplest that ties with it. It was then set between two perfect crystals at r²SCAN's lattice, which were held at the offset of that bicrystal's grains, and r²SCAN relaxed the 20 Å between them again, in a slab with about 7 Å or more of each. At 1.17 guests per nm², a learned potential proposed the guest's sites, r²SCAN relaxed 4 of them, and the lowest sound one was taken. Each denser cell starts from that site in a smaller repeat, with no new search, so it needn't be the lowest form at its coverage, and whether it would form wasn't calculated. Every cell was relaxed as a bicrystal with guests at one of its two boundaries, whose grains could part and slide, and then between perfect crystals as the clean one was. The guests are an ordered array, and not a random one. The dilute guest had no moment over 0.1 μB, so no cell has spin.", "tests": "On 15 ordered grain boundaries in 11 conductors, 25 Å of each crystal in the slab changed the resistance by at most 0.5%. Relaxing a region about 10 Å thicker around each of those boundaries changed its resistance by at most 2%. As a second code, SIESTA with TBtrans repeated 200 of our smaller ordered boundaries in PBEsol, on the same structures and by the same formula. Of those, 95 had a guest, and 183 were drawn at random. It gave no result on 2 more. Our DFT code's whole resistance differed from SIESTA's by a median 1.3%, and by at most 20%. In seven null tests, in which the guest was the host's own atom in a shaken supercell, the resistance came within 1.5% of the clean boundary's, and our margin for a real change is twice that. Without the refined run, what the guests add in the main method moved by a median 0.2% of the clean boundary's resistance, and by at most 3%, in 51 cells of 19 cases. A null test at copper's coherent twin was then 3.6% off, so without that run the margin is 7% at a boundary that reflects under a tenth.", "lab_check": "We found no usable measurement of what a known amount of an impurity adds to a boundary's resistance. On elemental metals' clean boundaries this method missed its lab check, as in earlier studies, since real polycrystals resisted up to several times as much.", "the_dilute_site": {"about": "In r²SCAN, PBEsol and RPBE, on r²SCAN's structures, scaled to each method's lattice, at a fixed length and at 0 K. A negative energy favours the boundary over the guest's lowest site in the bulk. In 20 tests, twice the area moved such an energy by about 0.04 eV on average (3 to 6% of the mean size), and by 0.2 eV at most. The lab check above isn't of these energies.", "sort": "in place of Ir", "distance_from_the_boundary's_plane_A": 2.32, "segregation_energy_eV": {"r²SCAN": -0.05, "PBEsol": -0.06, "RPBE": -0.05}}, "by_coverage": [{"guests_per_nm2": 1.17, "guests'_spacing_along_their_rows_and_between_those_A": [9.0, 9.5], "doubts": ["Some of these results are doubtful; see the notes after them."], "results": {"r²SCAN": {"specific_resistance_fOhm_m2": 0.351, "conductance_per_fOhm_m2": 1.188, "perfect_crystal's_ballistic_conductance_per_fOhm_m2": 2.04, "percent_of_channels_reflected": 41.7, "program's_estimate_of_the_k_sum's_error_in_the_conductance_percent": 0.8}, "PBEsol": {"specific_resistance_fOhm_m2": 0.342, "conductance_per_fOhm_m2": 1.206, "perfect_crystal's_ballistic_conductance_per_fOhm_m2": 2.05, "percent_of_channels_reflected": 41.2, "program's_estimate_of_the_k_sum's_error_in_the_conductance_percent": 0.9}, "LAK": {"specific_resistance_fOhm_m2": 0.37, "conductance_per_fOhm_m2": 1.151, "perfect_crystal's_ballistic_conductance_per_fOhm_m2": 2.0, "percent_of_channels_reflected": 42.6, "program's_estimate_of_the_k_sum's_error_in_the_conductance_percent": 0.8}, "PBEsol+SOC": {"specific_resistance_fOhm_m2": 0.396, "conductance_per_fOhm_m2": 1.097, "perfect_crystal's_ballistic_conductance_per_fOhm_m2": 1.94, "percent_of_channels_reflected": 43.4, "program's_estimate_of_the_k_sum's_error_in_the_conductance_percent": 1.0}}, "clean_boundary's_specific_resistance_fOhm_m2": {"r²SCAN": 0.284, "PBEsol": 0.279, "LAK": 0.298, "PBEsol+SOC": 0.328}, "added_resistance_fOhm_m2": {"r²SCAN": 0.066, "PBEsol": 0.063, "LAK": 0.072, "PBEsol+SOC": 0.068}, "added_as_percent_of_the_clean": {"r²SCAN": 23, "PBEsol": 23, "LAK": 24, "PBEsol+SOC": 21}, "agreement": "All 4 methods with a value have it raise the resistance, by 21% to 24%.", "in_r²SCAN": {"guest's_neighbours_within_1.25_times_its_shortest_bonds_A": {"Ir": [2.64, 2.64, 2.65, 2.71, 2.71, 2.71, 2.71, 2.74, 2.75, 2.75, 2.75, 2.75]}, "widening_over_the_clean_boundary_A": 0.01, "grains'_slide_from_the_start_A": 0.0, "largest_change_in_a_distance_under_3.5_A_from_the_start_A": 0.01, "guest's_Bader_charge_e": 1.37}, "notes_on_the_results": {"doubts": ["In r²SCAN and PBEsol and LAK and PBEsol+SOC this cell or the clean one lacks the second, refined self-consistent run, so their difference is less sure."]}}, {"guests_per_nm2": 2.72, "guests'_spacing_along_their_rows_and_between_those_A": [6.1, 6.0], "doubts": ["Some of these results are doubtful; see the notes after them."], "results": {"r²SCAN": {"specific_resistance_fOhm_m2": 0.415, "conductance_per_fOhm_m2": 1.104, "perfect_crystal's_ballistic_conductance_per_fOhm_m2": 2.04, "percent_of_channels_reflected": 45.8, "program's_estimate_of_the_k_sum's_error_in_the_conductance_percent": 0.7}, "PBEsol": {"specific_resistance_fOhm_m2": 0.402, "conductance_per_fOhm_m2": 1.124, "perfect_crystal's_ballistic_conductance_per_fOhm_m2": 2.05, "percent_of_channels_reflected": 45.2, "program's_estimate_of_the_k_sum's_error_in_the_conductance_percent": 0.8}, "LAK": {"specific_resistance_fOhm_m2": 0.44, "conductance_per_fOhm_m2": 1.065, "perfect_crystal's_ballistic_conductance_per_fOhm_m2": 2.0, "percent_of_channels_reflected": 46.9, "program's_estimate_of_the_k_sum's_error_in_the_conductance_percent": 0.7}, "PBEsol+SOC": {"specific_resistance_fOhm_m2": 0.459, "conductance_per_fOhm_m2": 1.025, "perfect_crystal's_ballistic_conductance_per_fOhm_m2": 1.94, "percent_of_channels_reflected": 47.1, "program's_estimate_of_the_k_sum's_error_in_the_conductance_percent": 0.9}}, "clean_boundary's_specific_resistance_fOhm_m2": {"r²SCAN": 0.284, "PBEsol": 0.279, "LAK": 0.298, "PBEsol+SOC": 0.328}, "added_resistance_fOhm_m2": {"r²SCAN": 0.131, "PBEsol": 0.123, "LAK": 0.141, "PBEsol+SOC": 0.131}, "added_as_percent_of_the_clean": {"r²SCAN": 46, "PBEsol": 44, "LAK": 47, "PBEsol+SOC": 40}, "agreement": "All 4 methods with a value have it raise the resistance, by 40% to 47%.", "in_r²SCAN": {"guest's_neighbours_within_1.25_times_its_shortest_bonds_A": {"Ir": [2.64, 2.64, 2.65, 2.69, 2.69, 2.71, 2.71, 2.74, 2.75, 2.75, 2.76, 2.76]}, "widening_over_the_clean_boundary_A": 0.01, "grains'_slide_from_the_start_A": 0.02, "largest_change_in_a_distance_under_3.5_A_from_the_start_A": 0.07, "guest's_Bader_charge_e": 1.37}, "notes_on_the_results": {"doubts": ["In r²SCAN and PBEsol and LAK and PBEsol+SOC this cell or the clean one lacks the second, refined self-consistent run, so their difference is less sure."]}}, {"guests_per_nm2": 8.16, "guests'_spacing_along_their_rows_and_between_those_A": [2.7, 4.5], "doubts": ["Some of these results are doubtful; see the notes after them."], "results": {"r²SCAN": {"specific_resistance_fOhm_m2": 0.844, "conductance_per_fOhm_m2": 0.749, "perfect_crystal's_ballistic_conductance_per_fOhm_m2": 2.04, "percent_of_channels_reflected": 63.2, "program's_estimate_of_the_k_sum's_error_in_the_conductance_percent": 0.8}, "PBEsol": {"specific_resistance_fOhm_m2": 0.8, "conductance_per_fOhm_m2": 0.7765, "perfect_crystal's_ballistic_conductance_per_fOhm_m2": 2.05, "percent_of_channels_reflected": 62.1, "program's_estimate_of_the_k_sum's_error_in_the_conductance_percent": 0.8}, "LAK": {"specific_resistance_fOhm_m2": 0.92, "conductance_per_fOhm_m2": 0.7045, "perfect_crystal's_ballistic_conductance_per_fOhm_m2": 2.0, "percent_of_channels_reflected": 64.8, "program's_estimate_of_the_k_sum's_error_in_the_conductance_percent": 0.8}, "PBEsol+SOC": {"specific_resistance_fOhm_m2": 0.862, "conductance_per_fOhm_m2": 0.7257, "perfect_crystal's_ballistic_conductance_per_fOhm_m2": 1.94, "percent_of_channels_reflected": 62.5, "program's_estimate_of_the_k_sum's_error_in_the_conductance_percent": 0.8}}, "clean_boundary's_specific_resistance_fOhm_m2": {"r²SCAN": 0.284, "PBEsol": 0.279, "LAK": 0.298, "PBEsol+SOC": 0.328}, "added_resistance_fOhm_m2": {"r²SCAN": 0.559, "PBEsol": 0.521, "LAK": 0.622, "PBEsol+SOC": 0.533}, "added_as_percent_of_the_clean": {"r²SCAN": 197, "PBEsol": 187, "LAK": 208, "PBEsol+SOC": 163}, "agreement": "All 4 methods with a value have it raise the resistance, by 163% to 208%.", "in_r²SCAN": {"guest's_neighbours_within_1.25_times_its_shortest_bonds_A": {"Ir": [2.64, 2.68, 2.68, 2.75, 2.75, 2.76, 2.77, 2.77, 2.78, 2.78], "W": [2.72, 2.72]}, "widening_over_the_clean_boundary_A": 0.06, "grains'_slide_from_the_start_A": 0.03, "largest_change_in_a_distance_under_3.5_A_from_the_start_A": 0.06, "guest's_Bader_charge_e": 1.11}, "notes_on_the_results": {"doubts": ["In r²SCAN and PBEsol and LAK and PBEsol+SOC this cell or the clean one lacks the second, refined self-consistent run, so their difference is less sure."]}}], "the_boundary": {"about": "In r²SCAN, for the clean boundary in the periodic bicrystal. A bond joins atoms within 3.28 Å. An atom is disturbed if its neighbours lie, as a root mean square, over a tenth of the shortest bond from their places in either grain.", "lattice_constants_A": [3.845, 3.845, 3.845], "energy_J_m2": 0.605, "excess_volume_A3_per_A2": 0.13, "repeat's_area_A2": 12.3, "the_boundary's_plane_is": "a mirror", "disturbed_atoms_per_nm2": 24.5, "net_bonds_missing_per_nm2": 8.2, "shortest_distances_A": {"bicrystal": {"Ir–Ir": 2.58}, "bulk": {"Ir–Ir": 2.72}}}, "structure_at_8.16_guests_per_nm2": {"guest's_place_among_the_atoms_between_counted_from_0": 6, "repeat_in_the_plane_A": [[2.7188, 0.0, 0.0], [1.3594, 4.5086, 0.0]], "lower_crystal": {"fills_the_heights_below_A": 2.955, "vectors_A": [[-2.7188, 0.0, 0.0], [1.3594, -4.5086, 0.0], [1.3594, -2.0494, 1.1593]], "atoms_A": [["Ir", 2.039, 1.031, 5.853]]}, "atoms_between_A": [["Ir", 0.679, 0.618, 3.542], ["Ir", 3.398, 3.081, 4.695], ["Ir", 2.039, 1.03, 5.838], ["Ir", 2.039, 3.504, 7.032], ["Ir", 0.679, 1.468, 8.193], ["Ir", 3.398, 3.899, 9.339], ["W", 2.039, 1.857, 10.586], ["Ir", 2.039, 4.294, 11.608], ["Ir", 3.398, 2.277, 12.957], ["Ir", 2.039, 4.307, 14.2], ["Ir", 2.039, 1.829, 15.292], ["Ir", 3.398, 3.878, 16.483], ["Ir", 0.679, 1.424, 17.63], ["Ir", 2.039, 3.474, 18.79], ["Ir", 2.039, 1.015, 19.946], ["Ir", 3.398, 3.058, 21.109], ["Ir", 0.679, 0.598, 22.263]], "upper_crystal": {"fills_the_heights_above_A": 22.85, "vectors_A": [[2.7188, 0.0, 0.0], [-1.3594, 4.5086, 0.0], [-1.3594, 2.0494, 1.1593]], "atoms_A": [["Ir", 2.039, 3.468, 18.793]]}}, "run_times": ["r²SCAN relaxation between two leads, in our DFT code, 2 runs (29 atoms): 38 to 99 s each on 16 vCPUs (AMD EPYC, Intel Xeon).", "r²SCAN relaxation of a bicrystal and its third vector, in our DFT code (154 atoms): 290 s on 32 vCPUs (AMD EPYC).", "r²SCAN relaxation of a bicrystal and its third vector, in our DFT code (154 atoms): 13 s on one H200.", "r²SCAN relaxation between two leads, in our DFT code, 2 runs (87 to 203 atoms): 374 to 1,893 s each on 32 vCPUs (Intel Xeon).", "r²SCAN transmission in our DFT code (301 atoms): 590 s on one H100.", "PBEsol transmission in our DFT code (301 atoms): 454 s on one H100.", "LAK transmission in our DFT code (301 atoms): 642 s on one H100.", "PBEsol+SOC transmission in our DFT code, 3 runs (43 to 301 atoms): 111 to 3,609 s each on one H100.", "r²SCAN transmission in our DFT code, 2 runs (43 atoms): 221 to 1,370 s each on 16 vCPUs (AMD EPYC, AMD EPYC 9755).", "PBEsol transmission in our DFT code, 2 runs (43 atoms): 133 to 784 s each on 16 vCPUs (AMD EPYC, Intel Xeon Platinum 8488C).", "LAK transmission in our DFT code, 2 runs (43 atoms): 226 to 1,141 s each on 16 vCPUs (AMD EPYC, Intel Xeon 6975P-C).", "PBEsol+SOC transmission in our DFT code (43 atoms): 1,476 s on 32 vCPUs (Intel Xeon).", "r²SCAN relaxation of a bicrystal and its third vector, in our DFT code, 4 runs (22 to 66 atoms): 23 to 168 s each on 16 vCPUs (AMD EPYC, Intel Xeon).", "r²SCAN transmission in our DFT code (129 atoms): 3,395 s on 32 vCPUs (AMD EPYC 9755).", "PBEsol transmission in our DFT code (129 atoms): 1,628 s on 32 vCPUs (AMD EPYC 9755).", "LAK transmission in our DFT code (129 atoms): 3,188 s on 32 vCPUs (AMD EPYC 9755)."]}